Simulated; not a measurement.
{"formula": "HfTiZnIn", "space_group": "P4mm", "property": "a calculation that gave no result", "of": {"calculation": "magnetocrystalline anisotropy", "settings": {"functional": "r2SCAN", "self-consistent": false}}, "method": {"name": "magnetocrystalline anisotropy, for the crystal as relaxed in r²SCAN", "program": "dft"}, "notes": ["The remaining notes are on the crystal's structure and ground state.", "r²SCAN can give a metal moments that are too large, or that the real one lacks, and can choose the wrong order."], "caution": "The crystal's structure or ground state is in some doubt; see the notes after the results.", "structure": {"cell": {"a": 2.992, "c": 8.264}, "sites": [["Hf", "1a", 0, 0, 0], ["Ti", "1a", 0, 0, 0.4521], ["Zn", "1b", 0.5, 0.5, 0.233], ["In", "1b", 0.5, 0.5, 0.7166]], "relaxed_in": "r²SCAN", "starting_structure": "a calculated one from the Alexandria database"}, "ground_state": {"method": "r²SCAN", "program": "dft", "energy_above_hull_meV_per_atom": 38, "magnetic_order": "ferromagnetic", "kind_of_order_is_decided_in_this_method": false}, "notes_on_the_results": {"notes": ["The anisotropy is not settled, since the spins' response to spin–orbit coupling could not be solved.", "The remaining notes are on the crystal's structure and ground state.", "The magnetic order is undecided, since the lowest states are too close to rank with confidence."]}, "run_times": {"this_calculation": ["r²SCAN single point with force-theorem magnetic anisotropy, stopped by an error (4 atoms, 486 k-points, spin-polarised): 23 s on 16 vCPUs (AMD EPYC)."]}}